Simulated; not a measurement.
{"formula": "Dy2CuB8O16", "space_group": "P2_1/c", "property": "vacancy", "of": {"defect": "Dy vacancy", "charge": 0}, "method": {"name": "r²SCAN supercell, relaxed in a fixed cell", "program": "our DFT code", "known_error": "In 25 pure metals the vacancy's energy was 0.3 eV from the measured one on average and up to 1.1 eV off, and five vacancies other than O's in compounds with a gap were 0.2 to 1.1 eV too low; no alloy or metallic compound was checked, and of magnetic compounds only two oxides, whose O vacancies were 0.3 and 0.9 eV too high."}, "notes": ["Only the neutral defect was calculated, though in a crystal with a gap a charged one may cost less.", "The remaining notes are on the crystal's structure and ground state.", "Dy is calculated as trivalent, with its 4f electrons held in the core, so their moment and levels are left out. Its PAW file is pslibrary's, regenerated with an added f projector that was set by agreement with VASP.", "r²SCAN can choose the wrong magnetic order, or give one to a crystal that really has none."], "caution": "The crystal's structure or ground state is in some doubt; see the notes after the results.", "values": {"formation_energy_with_its_atom_put_in_its_element_eV": null, "element_as": null, "change_of_net_moment_without_4f_moments_muB": null}, "structure": {"cell": {"a": 10.203, "b": 8.424, "c": 6.149, "beta": 90.28}, "sites": [["Dy", "4e", 0.3179, 0.0057, 0.0042], ["Cu", "2a", 0, 0, 0], ["B", "4e", 0.1187, 0.1915, 0.3835], ["B", "4e", 0.126, 0.6938, 0.1208], ["B", "4e", 0.3061, 0.0031, 0.505], ["B", "4e", 0.5, 0.6825, 0.8855], ["O", "4e", 0.0039, 0.6252, 0.1494], ["O", "4e", 0.1366, 0.156, 0.9383], ["O", "4e", 0.1416, 0.6537, 0.5652], ["O", "4e", 0.2254, 0.0922, 0.3508], ["O", "4e", 0.2339, 0.5962, 0.157], ["O", "4e", 0.3794, 0.1098, 0.6526], ["O", "4e", 0.3894, 0.5887, 0.8563], ["O", "4e", 0.4938, 0.6628, 0.4365]], "relaxed_in": "r²SCAN", "starting_structure": "a measured one from the Crystallography Open Database"}, "ground_state": {"method": "r²SCAN", "program": "our DFT code", "energy_above_hull_meV_per_atom": 23, "magnetic_order_without_4f_moments": "ferromagnetic", "kind_of_order_is_decided_in_this_method": false}, "notes_on_the_results": {"notes": ["Its energy isn't settled. It changes the moments of atoms over 5.0 Å away by up to 0.7 μB, so the supercell has left the crystal's magnetic state. In a supercell of 108 atoms that repeats every 10.4 Å, the calculation gave 14.12 eV for the vacancy, against hcp Dy (space group P6_3/mmc; taken without spin, though weak 5d moments would lower that metal by about 20 meV per atom in r²SCAN with 4f frozen). That is after 0.42 eV was taken off, by an estimate, for electrons or holes that crowd the bands. The cell's net moment changed by −1.00 μB. A lone vacancy's energy in this crystal may be very different, so nothing here counts as a value. A learned potential (PET-OMat) gave DFT its first guess. Eight further starting structures for DFT had a new bond between two of the vacancy's anions, or one anion moved into the empty site. One of the first kind gave the lowest form, though those anions moved apart again.", "The remaining notes are on the crystal's structure and ground state.", "The magnetic order is undecided, since the lowest states are too close to rank with confidence.", "The gap depends on the order: in r²SCAN and on the same k-points, another state, with opposed spins and no net moment, has a gap that is 0.08 eV wider.", "Without a U, the gap in r²SCAN of a compound with moments on an open d shell can be several times too narrow."]}, "run_times": {"this_property": ["The learned potential PET-OMat, relaxations of a supercell with a vacancy (107 atoms, 1 defect position): 3.7 min on 16 vCPUs (AMD EPYC).", "Our DFT code, r²SCAN relaxation in a fixed cell, 10 runs (9 k-points, spin-polarised): from 78 s (108 atoms, 6 steps) to 6.5 min (107 atoms, 28 steps) on 16 vCPUs, summing to 35 min.", "Our DFT code, r²SCAN single point, 13 runs (spin-polarised): from 11 s (54 atoms, 18 k-points) to 2.0 min (107 atoms, 16 k-points) on 16 vCPUs (AMD EPYC), summing to 16 min.", "Together these used 15 vCPU-hours.", "Its runs, timed or not, include those on the perfect crystal, but not any shared ones behind its element's energy."]}}